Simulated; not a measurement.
{"material": "amorphous SiO₂/largely crystalline HfO₂ with an oxide layer of 50% Be and 50% V", "family": "dipole layers between amorphous silica and largely crystalline hafnia", "design": {"dopant": "V", "codopant": "Be", "share": 50}, "added_cations_1e14_per_cm2": {"Be": 3.63, "V": 3.63}, "method": "Learned potentials made this structure. NEP89 quenched the two films, and PET-MAD relaxed them, and then, with every mass set to 25 u, melted the middle of the stack at 5000 K, held it at 3200 K for 4.5 ps, cooled it to 1400 K in 9 ps and then to 100 K, and relaxed it. r²SCAN at 500 eV (PAW, Γ point, dipole correction) then relaxed it for up to 12 steps, towards 0.12 eV/Å. Atoms tagged 0 stayed where the potentials put them, and those tagged 2 moved as one body. The undoped stacks' and crystalline oxides' values were calculated beforehand in the DFT code, with the same PAW files. A threshold shift is the vacuum step of a blank, which is the same stack with a layer of HfO₂, less this stack's.", "check_against_measurements": "This method missed its check: for six elements, differences between mean shifts were 0.32 V off, where 0.25 was allowed and predicting no change gives 0.44. That supports a large change's direction, and not its size. The other quantities are unchecked. No measured shift was compared for Be. No measured shift was compared for V.", "limits": "There is no silicon channel, gate metal or fixed charge, and the layer was put at the interface by hand. The potentials have no explicit long-range electrostatics. PET-MAD's energies favour large dipoles more than r²SCAN's do, so it probably exaggerates differences between layers. The slab's free faces can set its gap. The melt's height is fixed by an assumed volume for each oxide, which the added thickness mostly repeats.", "note": "This is one small glass. Its step scatters from glass to glass by 0.6 to 1.2 V, depending on the layer, so only the mean of many is a prediction. A state's shares are as the DFT code divides it among the atoms, and another division would give other shares.", "zero_of_the_shifts": "The blank only adds HfO₂ to HfO₂, which should shift nothing, yet its vacuum step lies 0.26 ± 0.05 V from that of the stack with no layer, for an unknown cause. So the zero of these shifts is unsure by about that much, and those from the blank were mostly more negative than the measured ones.", "threshold_shift_of_all_cells_V": {"mean": 0.004, "standard_error": 0.084, "cells": 123, "mean_from_the_stack_with_no_layer": 0.261}, "r2SCAN": {"vacuum_step_hafnia_less_silica_eV": -1.792, "slab_gap_eV": 2.745, "highest_filled_state_shares": {"Si": 0.0, "O": 0.94, "Hf": 0.04, "V": 0.0, "Be": 0.02}, "lowest_empty_state_shares": {"Si": 0.0, "O": 0.28, "Hf": 0.02, "V": 0.69, "Be": 0.01}, "threshold_shift_V": 0.098, "largest_force_left_eV_per_angstrom": 0.476, "dopants": {"Be": {"effective_coordination_number": 2.98, "oxygen_bond_angstrom": 1.563, "share_of_its_oxygens_on_Si": 0.17, "share_of_its_oxygens_on_Hf": 1.0}, "V": {"effective_coordination_number": 3.75, "oxygen_bond_angstrom": 1.714, "share_of_its_oxygens_on_Si": 0.31, "share_of_its_oxygens_on_Hf": 0.5}}, "Si_O_Si_bridges": 40, "oxygens_on_one_Si": 16, "O_O_bonds": 0}, "structure_from_the_learned_potentials": {"cell_angstrom": [10.5, 10.5, 29.0], "elements": "Si O O O O O Si O O O O O Si Si O Si O O O Si O O O Si O Si Si Si O O Si Si O Si Si Si O O O Si Si O Si O O Si O O O O O Si O Si O O O O Si O Si O Si O O O O O O O O O O O O O O O Hf Hf O O O O O Hf Hf Hf Hf O O O O O O O Hf O Hf Hf O Hf O Hf Hf O O O O O Hf O O O O O O Hf O O O Hf O O Hf Hf O Hf O O Hf O Hf Hf O Hf O O O O O O Hf Hf O V V O O O O O O V Be O O O V O Be O O Be Be O", "tags": "1101111100111111100001001000011101100010000010000010101010100010111001111112221212212121112122112122222122211121121221121211111222122122111222111111111111111111111111", "positions_angstrom": [[10.375, 1.119, 11.639], [3.435, 6.366, 14.047], [5.498, 1.942, 7.866], [5.005, 7.323, 11.873], [7.939, 5.959, 12.28], [3.513, 8.008, 9.895], [2.476, 6.856, 9.475], [2.588, 2.782, 14.279], [8.62, 5.064, 6.766], [3.021, 6.167, 8.072], [3.972, 1.593, 12.447], [2.581, 5.55, 16.505], [4.879, 8.399, 10.649], [7.536, 2.343, 11.83], [6.202, 2.458, 15.795], [7.412, 2.24, 19.048], [7.88, 5.069, 14.78], [2.45, 4.68, 5.863], [6.457, 4.384, 8.095], [3.416, 8.642, 6.327], [3.221, 0.674, 7.506], [8.109, 5.81, 9.42], [1.993, 8.897, 7.123], [6.089, 3.212, 7.043], [8.874, 2.15, 15.465], [8.752, 9.887, 7.388], [2.376, 6.126, 6.557], [6.188, 8.374, 7.878], [5.011, 3.895, 6.04], [3.919, 1.475, 9.946], [0.869, 5.88, 11.738], [4.816, 0.989, 11.21], [9.232, 0.253, 6.088], [8.48, 5.202, 10.897], [7.501, 1.503, 16.082], [0.744, 7.982, 7.649], [3.233, 3.182, 7.858], [9.786, 8.64, 7.56], [1.044, 7.572, 9.174], [7.53, 5.58, 7.882], [8.826, 3.444, 6.667], [0.48, 1.343, 7.706], [0.002, 1.269, 6.146], [3.533, 9.895, 5.296], [2.17, 5.883, 10.726], [3.462, 3.5, 6.259], [7.404, 2.807, 6.196], [4.726, 8.61, 7.26], [8.807, 0.345, 8.707], [3.287, 2.171, 5.352], [10.098, 5.247, 10.964], [3.953, 1.818, 8.407], [1.171, 1.648, 12.443], [2.821, 0.724, 5.899], [1.26, 4.992, 12.994], [9.991, 2.781, 5.739], [6.344, 1.511, 11.075], [9.069, 2.975, 8.209], [4.736, 6.231, 13.032], [6.768, 6.92, 7.46], [9.789, 1.638, 8.766], [0.836, 6.633, 6.719], [2.563, 1.566, 13.255], [7.237, 9.408, 7.214], [4.807, 9.873, 11.304], [10.492, 1.803, 10.183], [8.881, 1.478, 12.131], [3.229, 7.18, 5.646], [1.272, 0.677, 5.385], [7.686, 1.435, 17.69], [7.931, 3.667, 10.979], [6.054, 8.417, 9.512], [0.793, 1.659, 19.384], [9.508, 5.368, 19.967], [4.182, 3.115, 17.784], [10.093, 5.379, 23.654], [2.036, 5.385, 23.694], [7.604, 3.636, 21.886], [6.16, 4.11, 14.26], [0.888, 0.129, 23.274], [1.188, 6.789, 18.429], [10.13, 3.628, 21.697], [2.037, 8.878, 23.694], [7.363, 8.087, 15.147], [4.838, 5.391, 23.635], [10.004, 10.485, 19.39], [3.468, 8.883, 22.159], [10.412, 3.59, 19.567], [2.47, 2.01, 18.193], [3.619, 8.727, 20.071], [4.839, 1.89, 23.637], [8.859, 7.29, 17.502], [10.13, 7.13, 21.698], [4.879, 7.135, 21.677], [8.776, 1.966, 19.954], [6.188, 6.073, 17.004], [8.721, 5.386, 22.182], [4.489, 4.245, 15.455], [8.72, 1.886, 22.181], [0.888, 7.131, 23.276], [7.606, 7.138, 21.886], [6.129, 0.139, 23.269], [4.838, 8.888, 23.633], [2.411, 8.534, 18.366], [0.89, 3.63, 23.276], [2.35, 0.131, 21.876], [4.878, 3.634, 21.681], [3.092, 0.077, 18.436], [5.007, 4.686, 12.658], [4.202, 5.416, 19.922], [6.13, 3.637, 23.268], [7.437, 10.436, 15.626], [7.111, 6.647, 19.308], [7.278, 5.388, 23.698], [4.889, 9.328, 15.257], [2.352, 3.634, 21.879], [10.093, 8.887, 23.653], [4.515, 6.306, 16.096], [4.028, 7.385, 17.813], [2.04, 1.88, 23.693], [9.704, 9.988, 17.491], [6.13, 7.138, 23.266], [6.952, 2.661, 13.273], [1.62, 4.08, 18.652], [4.982, 3.624, 19.565], [2.243, 4.664, 14.641], [3.587, 2.058, 20.033], [3.469, 1.883, 22.162], [7.28, 1.89, 23.704], [7.602, 0.14, 21.887], [4.761, 0.031, 19.621], [7.278, 8.89, 23.699], [3.468, 5.386, 22.161], [5.288, 7.249, 19.5], [2.35, 7.133, 21.874], [8.72, 8.889, 22.18], [8.84, 8.934, 20.067], [6.101, 1.582, 19.732], [1.026, 2.018, 16.676], [4.877, 0.136, 21.68], [10.098, 1.88, 23.65], [10.128, 0.127, 21.694], [9.827, 7.264, 19.343], [9.074, 8.796, 16.016], [9.478, 6.987, 14.623], [7.985, 6.593, 14.021], [10.2, 2.996, 16.288], [2.615, 0.106, 14.034], [0.35, 4.295, 15.461], [2.382, 9.19, 16.385], [8.462, 8.474, 12.632], [3.754, 1.254, 16.21], [0.802, 9.0, 19.498], [3.43, 10.223, 15.52], [6.433, 9.315, 15.224], [10.487, 10.003, 11.659], [5.919, 9.156, 18.999], [6.897, 3.758, 18.954], [10.043, 8.756, 12.826], [0.537, 7.403, 12.252], [7.424, 6.543, 17.814], [10.223, 9.4, 14.445], [5.848, 6.39, 14.258], [4.691, 2.809, 16.312], [1.83, 5.461, 17.867], [9.519, 3.561, 17.748]]}, "structure_after_r2SCAN": {"cell_angstrom": [10.5, 10.5, 29.0], "elements": "Si O O O O O Si O O O O O Si Si O Si O O O Si O O O Si O Si Si Si O O Si Si O Si Si Si O O O Si Si O Si O O Si O O O O O Si O Si O O O O Si O Si O Si O O O O O O O O O O O O O O O Hf Hf O O O O O Hf Hf Hf Hf O O O O O O O Hf O Hf Hf O Hf O Hf Hf O O O O O Hf O O O O O O Hf O O O Hf O O Hf Hf O Hf O O Hf O Hf Hf O Hf O O O O O O Hf Hf O V V O O O O O O V Be O O O V O Be O O Be Be O", "tags": "1101111100111111100001001000011101100010000010000010101010100010111001111112221212212121112122112122222122211121121221121211111222122122111222111111111111111111111111", "positions_angstrom": [[10.472, 1.154, 11.635], [3.384, 6.451, 13.943], [5.498, 1.942, 7.866], [5.009, 7.327, 11.788], [7.912, 5.832, 12.234], [3.496, 8.056, 9.858], [2.486, 6.873, 9.455], [2.76, 2.686, 14.4], [8.62, 5.064, 6.766], [3.021, 6.167, 8.072], [4.048, 1.601, 12.464], [2.467, 5.658, 16.332], [4.867, 8.43, 10.607], [7.62, 2.314, 11.785], [6.091, 2.514, 15.611], [7.28, 2.24, 18.876], [7.828, 5.104, 14.836], [2.45, 4.68, 5.863], [6.457, 4.384, 8.095], [3.416, 8.642, 6.327], [3.221, 0.674, 7.506], [8.129, 5.802, 9.408], [1.993, 8.897, 7.123], [6.089, 3.212, 7.043], [8.759, 2.023, 15.324], [8.752, 9.887, 7.388], [2.376, 6.126, 6.557], [6.188, 8.374, 7.878], [5.011, 3.895, 6.04], [3.959, 1.492, 9.952], [0.949, 5.834, 11.687], [4.862, 0.996, 11.205], [9.232, 0.253, 6.088], [8.529, 5.141, 10.846], [7.33, 1.468, 15.912], [0.744, 7.982, 7.649], [3.233, 3.182, 7.858], [9.786, 8.64, 7.56], [1.042, 7.567, 9.174], [7.53, 5.58, 7.882], [8.826, 3.444, 6.667], [0.48, 1.343, 7.706], [0.002, 1.269, 6.146], [3.533, 9.895, 5.296], [2.236, 5.848, 10.672], [3.462, 3.5, 6.259], [7.404, 2.807, 6.196], [4.726, 8.61, 7.26], [8.807, 0.345, 8.707], [3.287, 2.171, 5.352], [10.14, 5.25, 10.946], [3.953, 1.818, 8.407], [1.239, 1.74, 12.467], [2.821, 0.724, 5.899], [1.356, 4.889, 12.9], [9.991, 2.781, 5.739], [6.412, 1.456, 11.081], [9.069, 2.975, 8.209], [4.683, 6.26, 12.94], [6.768, 6.92, 7.46], [9.789, 1.638, 8.766], [0.836, 6.633, 6.719], [2.639, 1.542, 13.275], [7.237, 9.408, 7.214], [4.802, 9.882, 11.301], [10.522, 1.828, 10.172], [8.963, 1.458, 12.148], [3.229, 7.18, 5.646], [1.272, 0.677, 5.385], [7.47, 1.418, 17.52], [8.034, 3.587, 10.867], [6.061, 8.448, 9.502], [0.681, 1.682, 19.287], [9.401, 5.338, 19.825], [4.049, 2.981, 17.571], [10.04, 5.381, 23.483], [1.983, 5.387, 23.522], [7.551, 3.639, 21.714], [6.135, 4.193, 14.124], [0.835, 0.131, 23.103], [1.007, 6.767, 18.322], [10.078, 3.63, 21.526], [1.984, 8.88, 23.522], [7.417, 8.079, 14.891], [4.785, 5.393, 23.464], [9.862, 10.514, 19.246], [3.416, 8.885, 21.988], [10.326, 3.617, 19.384], [2.304, 1.957, 18.081], [3.586, 8.717, 19.911], [4.786, 1.892, 23.466], [8.858, 7.394, 17.216], [10.077, 7.133, 21.526], [4.826, 7.137, 21.506], [8.654, 1.988, 19.764], [6.008, 6.515, 17.096], [8.668, 5.388, 22.01], [4.531, 4.448, 15.428], [8.668, 1.888, 22.01], [0.836, 7.133, 23.105], [7.554, 7.14, 21.715], [6.076, 0.141, 23.098], [4.785, 8.89, 23.462], [2.246, 8.504, 18.312], [0.837, 3.632, 23.105], [2.297, 0.133, 21.704], [4.825, 3.636, 21.51], [2.889, 0.047, 18.349], [4.854, 4.689, 12.602], [4.248, 5.432, 19.68], [6.078, 3.64, 23.097], [7.174, 10.397, 15.476], [7.346, 6.804, 19.119], [7.225, 5.39, 23.527], [4.788, 8.775, 15.187], [2.3, 3.636, 21.708], [10.041, 8.889, 23.482], [4.372, 6.608, 15.932], [3.809, 7.372, 17.73], [1.987, 1.882, 23.522], [9.564, 10.123, 17.321], [6.078, 7.14, 23.094], [7.024, 2.767, 13.182], [1.533, 4.089, 18.46], [4.852, 3.593, 19.386], [2.307, 4.621, 14.564], [3.488, 2.042, 19.87], [3.417, 1.885, 21.99], [7.228, 1.892, 23.532], [7.55, 0.142, 21.716], [4.639, 0.018, 19.435], [7.225, 8.892, 23.528], [3.416, 5.388, 21.99], [5.359, 7.236, 19.129], [2.297, 7.136, 21.703], [8.668, 8.891, 22.009], [8.685, 8.994, 19.909], [5.991, 1.595, 19.61], [0.932, 1.819, 16.529], [4.824, 0.138, 21.509], [10.045, 1.882, 23.479], [10.076, 0.129, 21.523], [9.58, 7.259, 19.201], [9.038, 8.927, 15.841], [9.559, 6.906, 14.412], [8.042, 6.544, 13.932], [10.142, 2.844, 16.099], [2.598, -0.002, 13.881], [0.384, 4.096, 15.276], [2.216, 9.011, 16.28], [8.627, 8.406, 12.369], [3.87, 0.689, 16.109], [0.614, 9.012, 19.365], [3.348, 9.874, 15.342], [6.311, 9.116, 15.132], [10.659, 10.042, 11.61], [5.814, 9.188, 18.723], [6.758, 3.759, 18.726], [10.169, 8.73, 12.684], [0.699, 7.369, 12.213], [7.451, 6.758, 17.592], [10.228, 9.4, 14.314], [5.837, 6.382, 14.119], [4.761, 3.126, 16.219], [1.712, 5.51, 17.702], [9.474, 3.459, 17.543]]}, "run_times": ["melt and quench of 2 cells with the learned potential PET-MAD, 64 runs (166 atoms): 1,975 to 5,824 s each on 4 vCPUs (AMD EPYC, Intel Xeon).", "r²SCAN relaxation, 127 runs (166 atoms): 112 to 1,187 s each on 16 vCPUs (AMD EPYC, Intel Xeon).", "HSE06 single point, 4 runs (166 atoms): 580 to 856 s each on 16 vCPUs (AMD EPYC, Intel Xeon)."]}